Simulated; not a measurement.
{"formula": "LaNiP", "space_group": "P6_3/mmc", "property": "Bader charges", "method": {"name": "r²SCAN, with Bader's analysis of the density", "program": "our DFT code", "known_error": "In our tests on over 100 crystals, our DFT code's and VASP's mean charges of an element differed by 0.01 e in the median, and by about 0.3 e at most, in perchlorates, where our DFT code's match a calculation with all the electrons."}, "notes": ["A Bader charge is not an oxidation state: in a salt it's usually smaller, and in an alloy it also counts how the atoms share the space.", "Our own script averages the atoms' charges, and gives any maximum of the density on a bond between two like atoms of a non-metal or metalloid to those atoms.", "Electrons between the atoms, as in an electride, count as an atom's unless the density has a maximum there."], "values": {"mean_charges_e": {"La": 1.55, "Ni": -0.33, "P": -1.23}, "mean_basin_volumes_Å3": {"La": 20.8, "Ni": 15.4, "P": 21.3}}, "structure": {"cell": {"a": 4.015, "c": 16.475}, "sites": [["La", "2a", 0, 0, 0], ["La", "2b", 0, 0, 0.25], ["Ni", "4f", "1/3", "2/3", 0.1236], ["P", "4f", "1/3", "2/3", 0.6255]], "relaxed_in": "r²SCAN", "starting_structure": "a calculated one from the Materials Project"}, "ground_state": {"method": "r²SCAN", "program": "our DFT code", "energy_above_hull_meV_per_atom": 11, "magnetic_order": "none"}, "notes_on_the_results": {"notes": ["The remaining notes are on the crystal's structure and ground state.", "The crystal lies 11 meV per atom above another structure of this formula, in space group P6_3/mmc too but with its atoms arranged differently."]}, "run_times": {"this_property": ["Our DFT code, r²SCAN single point with Bader charges (12 atoms, 432 k-points): 15 s on 4 vCPUs (AMD EPYC)."]}}